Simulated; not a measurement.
{"formula": "Sr3Y3ScS8", "space_group": "R-3m", "property": "electric field gradients and quadrupole couplings", "method": {"name": "r²SCAN", "program": "dft", "known_error": "In our tests on 74 crystals, 83 quadrupole couplings of various elements lay typically 10% from the measured ones, and within 25% four times in five, though small ones can be far off."}, "caution": "Some of these results are doubtful; see the notes after them.", "values": {"sites": null}, "structure": {"cell": {"a": 7.925, "c": 20.483}, "sites": [["Sr", "9d", 0.5, 0, 0.5], ["Y", "9e", 0.5, 0, 0], ["Sc", "3a", 0, 0, 0], ["S", "6c", 0, 0, 0.2567], ["S", "18h", 0.1606, 0.8394, 0.0726]], "relaxed_in": "r²SCAN", "starting_structure": "a calculated one from the Alexandria database"}, "ground_state": {"method": "r²SCAN", "program": "dft", "energy_above_hull_meV_per_atom": 34, "magnetic_order": "none"}, "notes_on_the_results": {"notes": ["The gradients are for atoms at rest. Vzz is the tensor's principal value of largest size, in 10²¹ V/m², and η its asymmetry. C_Q is the size of eQVzz/h, for ⁴⁵Sc, which has spin 7/2 and Q = −220 mb (Stone, IAEA, INDC(NDS)-0833, 2021). A site's number counts its element's sites in the structure's order. None is given as a value, since a gradient at Sc didn't settle.", "The gradient at Sc didn't settle, since its Vzz of about −0.03 changes by 0.05 on a coarser mesh of k-points.", "Vzz at other sites: Sr −3.08, Y −1.65, S1 +0.35, S2 +0.50.", "At another element's site that isn't called unsure, a coarser mesh of k-points may change the gradient by up to a quarter, or by 0.04 × 10²¹ V/m² where it is small.", "The remaining notes are on the crystal's structure and ground state.", "The ground state's Fermi level lies about 0.9 eV above a gap of about 2.0 eV, with 2 electrons between them for every 15 atoms."]}, "run_times": {"this_property": ["r²SCAN single point with electric field gradients, 2 runs (15 atoms): 5 s (320 k-points) and 12 s (8×8×8 k-mesh) on 16 vCPUs."]}}